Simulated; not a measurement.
{"formula": "NaInS2", "space_group": "R-3m", "property": "lattice thermal conductivity", "of": {"temperature_K": 600}, "method": {"name": "the phonons' Boltzmann equation with three-phonon, four-phonon and isotope scattering, and wave-like tunnelling between branches, on forces from r²SCAN", "program": "The DFT code, phono3py 4.13 and FourPhonon 1.3, with our own scripts for the force constants", "known_error": "In our tests near 300 K, some in PBEsol, crystals that were too anharmonic for this method or had imaginary modes came out at 0.3 to 4 times the measured value."}, "notes": ["Wavevectors q are in the reciprocal axes of the conventional cell.", "The remaining notes are on the crystal's structure and ground state.", "The gap in r²SCAN is typically 20 to 30% too narrow, by our tests."], "caution": "Some of these results are doubtful; see the notes after them.", "structure": {"cell": {"a": 3.822, "c": 19.915}, "sites": [["Na", "3a", 0, 0, 0], ["In", "3b", 0, 0, 0.5], ["S", "6c", 0, 0, 0.24]], "relaxed_in": "r²SCAN", "starting_structure": "a measured one from the Crystallography Open Database"}, "values": {"conductivity_W_per_m_K": null}, "ground_state": {"method": "r²SCAN", "program": "dft", "energy_above_hull_meV_per_atom": 0, "magnetic_order": "none"}, "notes_on_the_results": {"notes": ["The conductivity isn't settled, since in displacements as large as thermal motion's at 600 K the cubic forces are 31.7% of the harmonic ones, and we trust force constants of the lattice at rest only up to 30%. The fitted force constants give no imaginary phonon.", "Its phonons' widths are on average 8.6% of their frequencies, where we trust this perturbation theory only up to 8%. The solution itself came to 1.43 W/(m K), as a mean over directions. That and the figures below may be far off, and count as no values. In our tests, crystals that were too anharmonic mostly came out at 0.4 to 0.9 times their measured conductivities, but CuI at 4 times. The force constants were fitted to the forces in 108 randomly displaced supercells, with Born charges found by perturbation theory with r²SCAN.", "By direction, the solution came to 1.67 W/(m K) in the plane of a and b, and 0.95 along c.", "The heat capacity is 1.94 MJ/(m³ K). In displacements as large as classical thermal motion's, the cubic forces are 32% of the harmonic ones. The strongest bonds set that figure, which says little of a loosely held atom. Over all the modes, most of which carry little heat, the phonons' widths are on average 8.6% of their frequencies. Four-phonon collisions make 16% of the scattering of those that carry the heat.", "Half of the heat is carried by phonons below 65 cm⁻¹, and nine tenths below 186, in a spectrum that reaches 316. Half is carried by free paths of over 5.6 nm, in modes that hold 1.5% of the heat capacity. Half is carried by phonons that are faster than 2.5 km/s, and half by those that live longer than 2.2 ps. These medians follow whichever modes still carry the heat, so more scattering can raise them.", "By frequency, in steps of 25 cm⁻¹ from zero, the shares of the heat are 17, 22, 20, 16, 6, 4, 3, 3 and 4%, with 5% above 225. By branch, counted from the lowest at each wavevector, the first 6 carry 14, 32, 34, 3, 3 and 2%, and the other 6 together 11%.", "These are the 8 modes with the largest shares of the heat on this mesh of 3,969 wavevectors, each with its number of equivalent wavevectors, its frequency, speed and lifetime, and their joint share: branch 3 at q = (1/21, 0, 0), ×6, 26 cm⁻¹, 5.3 km/s, 20 ps, 5.7%; branch 3 at q = (0, 0, 1/3), ×2, 25 cm⁻¹, 4.3 km/s, 48 ps, 4.2%; branch 2 at q = (1/21, 0, 1/3), ×6, 21 cm⁻¹, 2.9 km/s, 41 ps, 3.4%; branch 2 at q = (0, 1/21, 1/3), ×6, 21 cm⁻¹, 2.8 km/s, 40 ps, 3.3%; branch 2 at q = (1/21, 0, 0), ×6, 14 cm⁻¹, 3.0 km/s, 27 ps, 2.4%; branch 3 at q = (0, 1/21, 1/3), ×6, 34 cm⁻¹, 4.5 km/s, 7.2 ps, 1.5%; branch 1 at q = (1/21, 0, 1/3), ×6, 20 cm⁻¹, 2.6 km/s, 20 ps, 1.4%; branch 3 at q = (1/21, 1/21, 0), ×6, 44 cm⁻¹, 5.1 km/s, 5.3 ps, 1.1%. The modes nearest Γ also stand for the longer waves that the mesh misses, so their shares, and those of the lowest frequencies, depend on the mesh. The four-phonon rates are sampled at random, so the lifetime and share of a mode that is scattered mostly that way can be far off.", "It would be 20% higher without four-phonon scattering, the same with one isotope of each element, and 1% lower by relaxation times, which treat every collision as resisting the flow. Tunnelling between modes gives 16% of it, or 0.23 W/(m K), which is left out of the shares of the heat above. Our own correction for the longest sound waves, which phono3py's mesh samples poorly, gives 8% of the conductivity. In grains of 100 nm, whose walls scatter every phonon, it is 1.22 W/(m K), or 85% as much. That includes 0.23 W/(m K) of tunnelling, which was calculated again with the walls' scattering added to the modes' widths. Of the heat in those grains, tunnelling aside, half is carried below 74 cm⁻¹ and nine tenths below 200, and the lowest three branches carry 76%. With tunnelling, the conductivity within such a grain is 1.48 W/(m K) along a, 1.48 along b and 0.70 along c. Tunnelling isn't calculated again for the mean values without four-phonon scattering and with one isotope of each element, but is held at 0.23 W/(m K).", "By the fitted force constants, the lowest optical mode at Γ is 124 cm⁻¹, moving the atoms mostly perpendicular to c, with 76% of its kinetic energy on Na and 23% on In; and the lowest mode of the waves that double the cell, at q = (0, 0, 3/2), is 47 cm⁻¹, moving the atoms mostly perpendicular to c, with 73% of its kinetic energy on In and 27% on S. A mode can be low because its atoms are heavy, so these shares needn't show which atom is held most loosely.", "At 600 K its phonons are strongly damped. Heat then also shifts their frequencies, which is left out, and can change the value by a third or more.", "A separate calculation of its harmonic spectrum, by frozen waves, found no imaginary mode at its own wavevectors.", "The remaining notes are on the crystal's structure and ground state.", "Learned potentials relaxed some other structures of this formula and put them higher, and DFT didn't calculate them, so one may still be lower."]}, "run_times": {"this_property": ["Drawing of randomly displaced supercells: 1 s on 4 vCPUs (Intel Xeon).", "r²SCAN single point, 104 runs: from 8 s (16 atoms, 20 k-points) to 20 s (32 atoms, 12 k-points) on 4 vCPUs (AMD EPYC), summing to 25 min.", "r²SCAN single point, 8 runs: from 8 s (28 atoms, 18 k-points) to 12 s (32 atoms, 24 k-points) on 16 vCPUs (AMD EPYC), summing to 74 s.", "r²SCAN DFPT permittivity and Born charges with their ground state (4 atoms, 196 k-points, further k-points of its own for the field's response): 26 s on 4 vCPUs (AMD EPYC).", "phono3py and FourPhonon, phonon Boltzmann transport with three-phonon scattering and randomly sampled four-phonon processes, after a fit of force constants to given forces (4 atoms, 3,969 three-phonon q-points): 4.9 min on 16 vCPUs (AMD EPYC).", "Together these used 3.3 vCPU-hours."]}}